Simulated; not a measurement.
{"formula": "Cd3BeTe4", "space_group": "P-43m", "property": "Seebeck coefficient against doping and temperature", "of": {"carriers": "holes"}, "method": {"name": "Boltzmann equation at a constant relaxation time, on HSE06's bands with spin–orbit coupling, as our own script fitted them to its levels and r²SCAN's", "program": "The DFT code and BoltzTraP2 26.3.1", "known_error": "In our only tests with gaps over 1 eV in r²SCAN, on three oxides and TiCoSb, whose gaps reach 2.2 eV, it fell short of all 14 measured coefficients, typically by a third."}, "notes": ["BoltzTraP2 interpolated the bands from 66 k-points that symmetry leaves distinct, and misses further points near the edges by about 1 meV.", "Each mass is that of one parabolic band with as many holes and the same conductivity or Seebeck coefficient.", "While one sign of carrier conducts, the coefficient depends on how the relaxation time changes with energy, and not on its length. The second set of values has scattering in proportion to the density of states, which in doped crystals missed measurements by more, nearly always falling short, and sometimes had the wrong sign.", "The highest power factor is sought among the dopings of 10¹⁷ to 10²¹ per cm³ that give the coefficient the carriers' own sign, and leave the Fermi level within 0.5 eV of the gap.", "Doping only moves the Fermi level in the static crystal's bands, which is crude at 10²¹ per cm³. Phonon drag and polarons are left out, and whether the crystal can be so doped or so heated isn't calculated.", "The remaining notes are on the crystal's structure and ground state.", "The gap in r²SCAN+rVV10 is typically 20 to 30% too narrow, by our tests.", "With spin–orbit coupling a gap in r²SCAN+rVV10 is usually too narrow, so it needn't be nearer the real one than the gap without."], "values": {"net_doping_per_cm3": [1e+18, 1e+19, 1e+20, 1e+21], "seebeck_coefficient_microvolt_per_K": {"300 K": [505, 309, 131, 35], "600 K": [594, 397, 207, 69], "900 K": [649, 452, 258, 100]}, "seebeck_coefficient_with_scattering_by_density_of_states_microvolt_per_K": {"300 K": [458, 264, 97, 14], "600 K": [545, 348, 161, 27], "900 K": [594, 396, 203, 44]}, "conductivity_over_relaxation_time_1e18_per_ohm_m_s": {"300 K": [0.041, 0.4, 4.0, 35], "600 K": [0.04, 0.39, 3.9, 35], "900 K": [0.038, 0.38, 3.7, 33]}, "fermi_level_below_the_valence_band_top_eV": {"300 K": [-0.09, -0.02, 0.06, 0.31], "600 K": [-0.23, -0.11, 0.03, 0.3], "900 K": [-0.39, -0.21, -0.02, 0.28]}, "conductivity_mass_in_electron_masses": {"300 K": [0.7, 0.7, 0.7, 0.79], "600 K": [0.71, 0.71, 0.72, 0.82], "900 K": [0.74, 0.74, 0.75, 0.86]}, "seebeck_mass_in_electron_masses": {"300 K": [1.1, 1.1, 1.1, 1.2], "600 K": [1.1, 1.1, 1.1, 1.2], "900 K": [1.1, 1.1, 1.1, 1.2]}, "highest_power_factor_over_relaxation_time_1e10_W_per_m_K2_s": {"300 K": 6.9, "600 K": 19, "900 K": 35}, "doping_at_that_power_factor_per_cm3": {"300 K": 9e+19, "600 K": 3e+20, "900 K": 6e+20}, "seebeck_coefficient_at_that_power_factor_microvolt_per_K": {"300 K": 136, "600 K": 130, "900 K": 132}, "gap_of_these_bands_eV": 1.8}, "structure": {"cell": {"a": 6.294}, "sites": [["Cd", "3c", 0, 0.5, 0.5], ["Be", "1a", 0, 0, 0], ["Te", "4e", 0.2278, 0.2278, 0.2278]], "relaxed_in": "r²SCAN+rVV10", "starting_structure": "a calculated one, made by putting other elements into a structure from the Materials Project or the Crystallography Open Database and relaxing it with the learned potential PET-OMat"}, "ground_state": {"method": "r²SCAN+rVV10", "program": "dft", "energy_above_hull_meV_per_atom": 30, "magnetic_order": "none"}, "notes_on_the_results": {"notes": ["The bands are r²SCAN's, corrected by a fit to HSE06's own levels at 34 k-points. Near the edges the fit misses a point that is left out of it by about 1 meV, on average.", "The bands have a gap of 1.80 eV, against a gap of 1.49 eV in r²SCAN with spin–orbit coupling.", "Within 0.3 eV of their top, the valence bands have maxima at Γ (one valley, shared by 2 bands)."]}, "run_times": {"this_property": ["r²SCAN single point, 2 runs (8 atoms): 6 s (54 k-points) and 12 s (256 k-points) on 4 vCPUs (AMD EPYC).", "r²SCAN single point with band energies, 2 runs (8 atoms, 54 k-points): 6 s (bands at 8 k-points) and 7 s (bands at 19 k-points) on 4 vCPUs (AMD EPYC).", "r²SCAN+SOC single point with band energies, 3 runs (8 atoms, 54 k-points): from 10 s (bands at 20 k-points) to 24 s (bands at 19 k-points) on 16 vCPUs, summing to 56 s.", "r²SCAN+SOC single point with band energies, 2 runs (8 atoms, 54 k-points): 13 s (bands at 2 k-points) and 22 s (bands at 4 k-points) on 4 vCPUs (Intel Xeon 6975P-C).", "Gaussian-process model of a hybrid's correction to the bands, 3 runs: 2 s each on 4 vCPUs (AMD EPYC), summing to 6 s.", "HSE06+SOC single point with band energies, 3 runs (8 atoms, 3×3×3 k-mesh, light settings): from 3.0 min (bands at 9 k-points) to 4.2 min (bands at 12 k-points) on 16 vCPUs, summing to 11 min.", "BoltzTraP2, band interpolation and Boltzmann transport (8 atoms, 20 bands, 66 irreducible k-points): 10 s on 4 vCPUs (AMD EPYC).", "BoltzTraP2, band interpolation and search for valleys (8 atoms, 20 bands, 66 irreducible k-points): 6 s on 4 vCPUs (AMD EPYC).", "Together these used 3.4 vCPU-hours."]}}